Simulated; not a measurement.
{"formula": "TaSe2", "space_group": "P6_3mc", "property": "surface energy and work function", "of": {"face": "(0 0 0 1)", "terminations": ["Se, with Ta at 1.67 Å beneath it as cut", "Se, with Ta at 1.67 Å beneath it as cut"]}, "method": {"name": "r²SCAN+rVV10 on a slab", "program": "dft", "known_error": "In our r²SCAN tests on four faces of Fe and Ni, work functions were 0.25 to 1.0 eV too low, and Fe's mean surface energy matched measurement; other magnets' are untested."}, "notes": ["The slab was started in the crystal's magnetic order, and no other was tried at the face.", "The surface stress is rough: in our test on one face of a metal, it went from 0.8 to 1.9 N/m with the mesh and the thickness.", "Layers, chains or molecules can stay where they began, with forces under the limit, so the outer atoms' moves are unsure.", "The moments are sizes, for each element's outermost atoms, however deep those lie. Each is within a sphere whose radius is about 0.4 of its atom's shortest bond, so a change in that bond at the face changes the value by that alone.", "The cut breaks no bond between nearest neighbours.", "The slab's two sides end in the same planes, but their atoms may lie differently, so its energy and stress are their means, and any pair of numbers has one for each.", "The slab is bare and stoichiometric. A learned potential (PET-OMat) chose its cut, and r²SCAN+rVV10 relaxed it from the crystal's own positions, with its middle held. A reconstruction may have been missed, and no other thickness was tried.", "The values leave out spin–orbit coupling.", "The remaining notes are on the crystal's structure and ground state.", "The magnetic orders were compared without spin–orbit coupling, which is strong on Ta, and can change which is lowest."], "caution": "The crystal's structure or ground state is in some doubt; see the notes after the results.", "structure": {"cell": {"a": 3.455, "c": 25.884}, "sites": [["Ta", "2b", "1/3", "2/3", 0], ["Ta", "2b", "1/3", "2/3", 0.2492], ["Se", "2a", 0, 0, 0.0642], ["Se", "2a", 0, 0, 0.4356], ["Se", "2b", "1/3", "2/3", 0.685], ["Se", "2b", "1/3", "2/3", 0.8136]], "relaxed_in": "r²SCAN+rVV10", "starting_structure": "a calculated one from the Materials Project", "slab": {"atoms": 12, "thickness_A": 25.9, "surface_cell": {"a": 3.46, "b": 3.46, "gamma": 120.0}}}, "values": {"mean_surface_energy_J_per_m2": 0.19, "cleavage_energy_meV_per_A2": 24.0, "work_function_eV": [5.53, 5.53], "mean_tensile_surface_stress_averaged_over_directions_N_per_m": -0.1, "outer_atoms_move_out_from_slab_middle_A": [{"Se": 0.0}, {"Se": -0.01}], "moment_within_spheres_of_topmost_atoms_μB": [{"Ta": 0.38}, {"Ta": 0.38}], "their_moment_within_spheres_in_the_crystal_μB": [{"Ta": 0.39}, {"Ta": 0.4}]}, "measured": ["Measured on TaSe2 (P63/mmc): work function 5.5 eV (film, 4 layers, in-situ ultraviolet photoemission)."], "ground_state": {"method": "r²SCAN+rVV10", "program": "dft", "energy_above_hull_meV_per_atom": 0, "magnetic_order": "ferromagnetic", "kind_of_order_is_decided_in_this_method": false}, "notes_on_the_results": {"notes": ["Another cut of this face gives 0.19 J/m², as the mean of its two sides.", "The remaining notes are on the crystal's structure and ground state.", "The magnetic order is undecided, since the lowest states are too close to rank with confidence. DFT often gives a metal weak moments that the real one lacks, so this one's may not be real.", "Spin–orbit coupling takes the ground state's density of states at the Fermi level from 0.45 to 0.61 per eV per atom. So large a change may come from a sharp peak, and is then unreliable.", "Spin–orbit coupling takes the ground state's largest spin moment from 0.41 to 0.27 μB."]}, "run_times": {"this_property": ["The learned potential PET-OMat, first guess at the structure, which DFT may not use (12 atoms): 13 s on 4 vCPUs (AMD EPYC).", "The learned potential PET-OMat, screening and relaxations of candidate slabs (at most 96 atoms, 12 faces): 3.0 min on 16 vCPUs (Intel Xeon).", "r²SCAN+rVV10 relaxation in a fixed cell, 2 runs (12 atoms, 121 k-points, spin-polarised, cell with vacuum, 3 steps): 20 to 24 s each on 16 vCPUs (AMD EPYC).", "r²SCAN+rVV10 single point, 3 runs (12 atoms, spin-polarised): from 28 s (256 k-points, cell with vacuum) to 42 s (768 k-points) on 16 vCPUs (AMD EPYC), summing to 99 s.", "Together these used 88 vCPU-minutes.", "These runs were for 2 cuts of its faces together."]}}